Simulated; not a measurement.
{"formula": "NbOCl3", "space_group": "P4_2/mnm", "property": "relaxed structure and formation energy", "method": {"name": "r²SCAN+rVV10", "program": "dft", "known_error": "On crystals of molecules or chains in our tests, it missed measured formation enthalpies by 0.07 eV per atom and volumes by 3% on average. Its competing phases and elements may have used any of our builds. Put on one zero, their energies agreed within 0.13 meV per atom in nine of ten, but about one magnetic run in fifty ended in another state."}, "notes": ["A learned potential took the relaxation's first steps, and DFT finished it. No distortion of lower symmetry was looked for, except any that an order of spins or orbitals brings, so the crystal may be unstable against one.", "The hull is built from a list of measured and predicted phases of these elements, in the same method. Most of those were relaxed by a learned potential and then loosely by DFT, which in a few left the potential's cell as it was.", "In our tests the cohesive energies of 22 transition metals missed by 0.4 eV per atom on average, and a compound carries its elements' errors in proportion.", "A label such as Cl1 counts that element's sites, in the structure's order.", "The formation energy is relative to bcc Nb, O₂ molecules and Cl₂ molecules.", "The gap of a halide in r²SCAN+rVV10 is typically 25 to 35% too narrow, by our tests."], "values": {"formation_energy_eV_per_atom": -1.974, "energy_above_hull_meV_per_atom": 5, "cohesive_energy_eV_per_atom": 4.69, "band_gap_eV": 2.74, "gap_is_direct": false, "least_direct_gap_eV": 2.81, "density_g_per_cm3": 3.17, "volume_Å3_per_atom": 22.54, "magnetic_order": "none", "dimensions_of_bonding": 1, "is_polar": false, "nearest_neighbours_Å": {"Nb–O": 1.91, "Nb–Cl": 2.28}, "neighbours": {"Nb": "2 O at 1.91 Å (166° apart) and 4 Cl (2 at 2.28 and 2 at 2.56 Å) [NbO₂Cl₄ octahedron, uneven bonds, angles 80 to 101°]", "O": "2 Nb at 1.91 Å (166° apart)", "Cl1": "2 Nb at 2.56 Å (100° apart)", "Cl2": "1 Nb at 2.28 Å"}, "shortest_distances_of_other_pairs_Å": {"Nb–Nb": 3.79}, "lowest_mixture_of_other_formulas": [{"formula": "NbCl5", "space_group": "C2/m", "share_of_atoms": 0.686, "formation_energy_eV_per_atom": -1.579, "structure_is_from": "the Materials Project"}, {"formula": "Nb3O7Cl", "space_group": "Pnma", "share_of_atoms": 0.314, "formation_energy_eV_per_atom": -2.787, "structure_is_from": "the Materials Project"}], "energy_above_that_mixture_meV_per_atom": -15}, "measured": ["Measured at an unlisted temperature, in space group P-42_1m: a = 10.896 Å and c = 3.948 Å (Ströbele and Meyer, Zeitschrift für anorganische und allgemeine Chemie 628, 488, 2002; COD 1535257). The relaxed volume is 3.8% smaller. The relaxed crystal is more symmetric than the measured one: its cell's shape differs by strains of up to 2.8%, and its atoms are displaced by up to 0.23 Å.", "Measured: density 3.05 g/cm³.", "Measured: formation enthalpy -879.5 kJ/mol (298 K).", "Measured: volume 23.40 Å³/atom (diffraction)."], "structure": {"cell": {"a": 10.909, "c": 3.789}, "sites": [["Nb", "4f", 0.1273, 0.1273, 0], ["O", "4g", 0.3879, 0.6121, 0], ["Cl", "4g", 0.1069, 0.8931, 0], ["Cl", "8i", 0.108, 0.3352, 0]], "relaxed_in": "r²SCAN+rVV10", "before_relaxation": {"source": "a calculated one from the Materials Project", "space_group": "P4_2/mnm", "cell": {"a": 11.232, "c": 3.838}, "sites": [["Nb", "4f", 0.1247, 0.1247, 0], ["O", "4g", 0.3893, 0.6107, 0], ["Cl", "4g", 0.1038, 0.8962, 0], ["Cl", "8i", 0.1045, 0.3277, 0]]}}, "notes_on_the_results": {"notes": ["Through its 2 O and 4 Cl, Nb shares an edge with 1 Nb, and corners with 2 Nb (Nb–O–Nb 166°).", "The strongest bonds, judged by their lengths, form chains, and the shortest contact between those is Cl–Cl at 3.58 Å.", "The crystal lies 5 meV per atom above another structure of this formula, a measured one (COD 1535257) in space group P-42_1m. That structure has a formation energy of −1.979 eV per atom and 22.8 Å³ per atom, and is listed with 20 atoms in its primitive cell. On its own mesh of k-points, that structure's gap is 3.2 eV in r²SCAN+rVV10.", "No moments survive from a start with parallel spins.", "The band gap is indirect, from a point near k = (0.5, 0.5, 0.22) to Γ. The least direct gap lies at Γ. Here k is in the reciprocal axes of the conventional cell."]}, "run_times": {"relaxation_and_ground_state": ["The learned potential PET-MAD, first guess at the structure, which DFT may not use (20 atoms): 12 s on 4 vCPUs (Intel Xeon).", "r²SCAN+rVV10 single point (20 atoms, 16 k-points, spin-polarised): 14 s on 4 vCPUs (AMD EPYC).", "r²SCAN+rVV10 relaxation (20 atoms, 16 k-points, 8 steps): 28 s on 4 vCPUs (AMD EPYC).", "r²SCAN+rVV10 relaxation (20 atoms, 80 k-points, 2 steps): 8 s on 16 vCPUs (AMD EPYC).", "r²SCAN+rVV10 single point with band energies, 2 runs (20 atoms, 24 k-points): 8 s (bands at 34 k-points) and 9 s (bands at 19 k-points) on 16 vCPUs (AMD EPYC).", "r²SCAN+rVV10 single point with band energies (20 atoms, 24 k-points, bands at 11 k-points): 11 s on 4 vCPUs (AMD EPYC).", "Together these used 11 vCPU-minutes."]}}